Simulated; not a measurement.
{"formula": "Sr3CaMg2", "space_group": "P4/mmm", "property": "optical response and colour of a metal", "method": {"name": "r²SCAN", "program": "dft", "known_error": "In our tests on 21 metals, its reflectance near 633 nm missed the measured one by 4 percentage points in the median, but by 19 to 28 in copper, TiN and AuAl₂, and in an earlier test by 38 in VN."}, "notes": ["The spectrum is that of independent particles, without local fields or spin–orbit coupling. The free electrons' damping isn't calculated, but taken as 0.1 eV. The transitions between bands are smeared by 0.1 eV, and their lifetimes, which would smooth peaks and dips, are left out.", "A reflectance is a flat surface's at normal incidence, and the colour is that of its mirror reflection in daylight. They and ε are means over polarisations. The film is free-standing and has that mean ε, and the sunlight is AM1.5G. The sphere is far smaller than the wavelength, and a value for a range is a mean over photon energy. The dip is the lowest clear local minimum from 390 to 750 nm, and its place is only rough.", "The lowest plasmon is taken as the first energy at which ε₁ rises through zero with an ε₂ under 2, or under 5 if that zero is sharp. The strongest peak of energy loss can lie far higher. Over 8 eV ε₁ often grazes zero, so the plasmon can be many eV wide, and another zero could have counted. Its energy hasn't been tested against measurement."], "structure": {"cell": {"a": 4.189, "c": 14.115}, "sites": [["Sr", "1a", 0, 0, 0], ["Sr", "2g", 0, 0, 0.297], ["Ca", "1d", 0.5, 0.5, 0.5], ["Mg", "2h", 0.5, 0.5, 0.1498]], "relaxed_in": "r²SCAN", "starting_structure": "a calculated one from the Alexandria database"}, "values": {"unscreened_plasma_energy_of_free_electrons_eV": 3.66, "least_unscreened_plasma_energy_over_polarisations_eV": 3.34, "polarisation_of_plasmon_and_onset": "across c", "lowest_plasmon_eV": 8.16, "interband_onset_eV": null, "reflectance_percent": {"450 nm": 56, "550 nm": 48, "633 nm": 57, "650 nm": 61}, "permittivity_at_633_nm": {"ε1": -4.4, "ε2": 4.9}, "dip_in_reflectance": {"wavelength_nm": 570, "reflectance_percent": 47}, "interband_ε2": {"0.5 eV": 51, "0.75 eV": 40, "1 eV": 17, "1.25 eV": 12, "1.5 eV": 7.4, "2 eV": 5.1, "3 eV": 3.8, "5 eV": 1.6}, "plasmonic_quality_−ε1/ε2_at_633_nm": 0.89, "colour_CIELAB": {"L*": 76, "a*": 4, "b*": -6, "C*": 7}, "sunlight_absorbed_by_an_opaque_piece_percent": 32, "daylight_through_a_10_nm_film_percent": 51, "width_of_hyperbolic_range_eV": 0.0, "absorption_of_a_small_sphere_in_water_um2_per_um3": {"400 to 700 nm": 47, "700 to 1350 nm": 7.3}, "mean_interband_ε2_from_800_to_2500_nm": 23}, "ground_state": {"method": "r²SCAN", "program": "dft", "energy_above_hull_meV_per_atom": 41, "magnetic_order": "none"}, "notes_on_the_results": {"notes": ["The free electrons' plasma energy is 3.66 eV (3.8 across c and 3.3 along c). The plasmon is given for light polarised across c, where the crystal conducts best. With the transitions between bands, the lowest plasmon lies at 8.16 eV, where that polarisation's ε₁ rises through zero and ε₂, with the free electrons' part, is 0.40. By axis, the lowest plasmons are: none under 8 eV across c and 5.05 eV along c.", "Up to 8 eV, the mean ε₂ of the transitions between bands has a local peak of 7.4 at 2.4 eV. For light polarised across c, the ε₂ of the transitions between bands is already over 1 at 0.3 eV, the lowest energy that is looked at, so no onset is given. A clear window, in which it stays under 1 just above the plasmon, is looked for only where the plasmon lies under 5 eV.", "At 633 nm, by axis, ε is −5.2 + 4.6i across c and −2.7 + 5.5i along c. Depending on the polarisation, it reflects 62% across c and 46% along c, a contrast of 16 points.", "Between 0.5 and 5 eV, a small sphere of it in water absorbs with its most prominent peak at 3.87 eV, where its cross-section for each volume is 142 μm² per μm³ and ε is −3.1 + 2.0i for the polarisation that absorbs most. The sphere's plasmon needs ε₁ near −3.5 and a small ε₂."]}, "run_times": {"this_property": ["r²SCAN single point with independent-particle optics (6 atoms, 256 k-points, 128-point k-mesh for the optics, 117 bands, k·p interpolation between the k-points): 48 s on 4 vCPUs (AMD EPYC)."]}}